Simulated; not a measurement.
{"formula": "Ga7S10", "space_group": "R32", "property": "second-order optical susceptibility", "method": {"name": "r²SCAN perturbation theory to third order, for the electrons at low frequency with the ions held", "program": "The DFT code, with our own scripts for the figures over directions", "known_error": "In our tests on 17 crystals with gaps over 1.5 eV in r²SCAN, a main entry was typically 15% from the one measured with infrared light and at worst 3 times it, in NaNO₂, and small entries were far rougher."}, "notes": ["The response has local fields but no excitons, and keeps r²SCAN's own gap, which is about 2.7 eV on its k-mesh, though a mesh can miss the band edges.", "d is half of χ⁽²⁾, in Voigt's notation with x along a and z along c. Symmetry, and Kleinman's at low frequency, gives the entries that aren't listed, and all change sign in the inverted crystal.", "A powder's d is Kurtz and Perry's root mean square over orientations, which ignores phase matching. The largest d is a size, without its sign.", "Miller's ratio is the powder's d over the cube of the mean linear susceptibility.", "The remaining notes are on the crystal's structure and ground state.", "The gap in r²SCAN is typically 20 to 30% too narrow, by our tests."], "values": {"powder_d_pm_per_V": 2.34, "largest_d_with_pump_and_harmonic_polarised_alike_pm_per_V": 3.39, "light_polarised_for_that_d": "along a", "d_pm_per_V": {"d11": -3.39}, "refractive_indices_for_light_polarised": {"across c": 2.253, "along c": 2.353}, "miller_ratio_pm_per_V": 0.031}, "structure": {"cell": {"a": 12.852, "c": 16.15}, "sites": [["Ga", "6c", 0, 0, 0.0759], ["Ga", "18f", 0.0073, 0.4177, 0.7498], ["Ga", "18f", 0.0781, 0.1937, 0.2732], ["S", "6c", 0, 0, 0.3257], ["S", "9d", 0.5796, 0, 0], ["S", "9e", 0.1835, 0, 0.5], ["S", "18f", 0.0322, 0.4632, 0.3889], ["S", "18f", 0.0638, 0.8754, 0.1338]], "relaxed_in": "r²SCAN", "starting_structure": "a guess, made by putting other elements into another crystal's structure, and relaxing or resizing it with learned potentials"}, "ground_state": {"method": "r²SCAN", "program": "dft", "energy_above_hull_meV_per_atom": 5, "magnetic_order": "none"}, "run_times": {"this_property": ["r²SCAN DFPT Raman tensors and χ⁽²⁾ with their ground state (34 atoms, 3×3×3 k-mesh, 4×4×4 k-mesh for the density and further k-points of its own for the field's response): 14 min on 16 vCPUs (AMD EPYC)."]}}